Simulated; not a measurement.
{"formula": "K6NbP4", "space_group": "P6_3mc", "property": "electric field gradients and quadrupole couplings", "method": {"name": "r²SCAN+rVV10", "program": "dft", "known_error": "In our tests on 74 crystals, none a known magnet or with a U, 83 quadrupole couplings lay typically 10% from the measured ones, but small ones can be far off, and in four salts with nearly degenerate d orbitals Fe's Mössbauer splittings were mostly 1.6 to 3 times too large."}, "notes": ["The gradients are for atoms at rest. Vzz is the tensor's principal value of largest size. A coupling is the size of eQVzz/h, for the isotope's tabulated quadrupole moment Q (Stone, IAEA, INDC(NDS)-0833, 2021). A site's number counts its element's sites in the structure's order.", "The gradients are those of the magnetic state, whose order, uneven filling of the orbitals or slight distortion can give a site a gradient or an asymmetry that the structure's symmetry forbids. Where it makes a site's atoms differ, the largest is given. An NQR line leaves out the hyperfine field of that order, which would split it.", "The remaining notes are on the crystal's structure and ground state.", "r²SCAN+rVV10 can give a metal moments that are too large, or that the real one lacks, and can choose the wrong order."], "caution": "Some of these results are doubtful; see the notes after them.", "structure": {"cell": {"a": 10.13, "c": 7.939}, "sites": [["K", "6c", 0.1444, 0.8556, 0], ["K", "6c", 0.4685, 0.5315, 0.3132], ["Nb", "2b", "1/3", "2/3", 0.7031], ["P", "2b", "1/3", "2/3", 0.0031], ["P", "6c", 0.2026, 0.7974, 0.6113]], "relaxed_in": "r²SCAN+rVV10", "starting_structure": "a calculated one from the Alexandria database"}, "values": {"sites": {"K1": {"Vzz_1e21_V_per_m2": 1.96, "asymmetry": 0.43, "isotope": "39K", "quadrupole_coupling_size_MHz": 2.86, "highest_NQR_line_MHz": 1.47}, "K2": {"Vzz_1e21_V_per_m2": -2.56, "asymmetry": 0.04, "isotope": "39K", "quadrupole_coupling_size_MHz": 3.74, "highest_NQR_line_MHz": 1.87}, "Nb": {"Vzz_1e21_V_per_m2": 1.07, "asymmetry": 0.0, "Vzz_axis": "along c (towards a neighbouring P)", "isotope": "93Nb", "quadrupole_coupling_size_MHz": 8.26, "highest_NQR_line_MHz": 1.38}, "P1": {"Vzz_1e21_V_per_m2": -5.63, "asymmetry": 0.0}, "P2": {"Vzz_1e21_V_per_m2": 3.99, "asymmetry": 0.99}}}, "ground_state": {"method": "r²SCAN+rVV10", "program": "dft", "energy_above_hull_meV_per_atom": 38, "magnetic_order": "ferromagnetic"}, "notes_on_the_results": {"notes": ["By Löwdin's projections, Nb's d orbitals hold 4.12 electrons, and dxy + dx²−y² − (dxz + dyz)/2 − dz² is +0.01, with z along the axis of Vzz. These counts move charge from anions to cations, so they compare only between sites with like neighbours, and to about 0.03 electron. A positive imbalance makes Vzz more positive, but uneven p orbitals, which aren't counted, often outweigh it.", "At K1, K2, P1 and P2, a coarser mesh of k-points may change the gradient by up to a quarter, or by 0.04 × 10²¹ V/m² where it is small.", "Where the asymmetry is near 1, Vzz's sign and axis say little.", "The remaining notes are on the crystal's structure and ground state.", "The ground state's Fermi level lies less than 0.1 eV below a gap of about 1.4 eV, with 2 holes between them for every 22 atoms."]}, "run_times": {"this_property": ["r²SCAN+rVV10 single point with electric field gradients, 2 runs (22 atoms, spin-polarised): 2.1 min (175 k-points) and 3.2 min (392 k-points) on 16 vCPUs (Intel Xeon).", "r²SCAN+rVV10 single point (22 atoms, 252 k-points, spin-polarised): 2.5 min on 16 vCPUs (Intel Xeon).", "Together these used 2.1 vCPU-hours."]}}